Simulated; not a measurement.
{"formula": "AgSbSBr2", "space_group": "Cmcm", "property": "refractive index and optical absorption", "method": {"name": "r²SCAN+rVV10 by independent particles, moved to HSE06's gap, without excitons, local fields, phonons or spin–orbit coupling", "program": "dft", "known_error": "In our tests on 54 crystals with direct gaps over 1.2 eV, it missed the refractive index measured below the gap by 3% on average, while Abbe numbers were about a quarter too high, and absorption near the edge was often only half the measured."}, "notes": ["The onsets share the error of HSE06's gap. In our tests on 80 compounds of Cu or Ag, HSE06 missed the measured gap by 0.35 eV on average, and was usually too narrow.", "Coordinates of k are in the reciprocal axes of the conventional cell.", "The remaining notes are on the crystal's structure and ground state.", "r²SCAN+rVV10 puts Cu's and Ag's filled d levels too high, so such a compound's gap is typically 1 to 2 eV too narrow, and can close."], "caution": "Some of these results are doubtful; see the notes after them.", "values": {"refractive_index_at_long_wavelengths": 2.75, "electronic_permittivity": 7.55, "refractive_index_at_589_nm": 3.06, "refractive_index_at_589_nm_by_polarisation": {"along a": 3.11, "along b": 2.97, "along c": 3.1}, "birefringence_at_long_wavelengths": 0.214, "birefringence_at_589_nm": 0.14, "abbe_number": null, "onset_of_direct_absorption_at_1_per_μm_eV": 1.58, "onset_above_band_gap_eV": 0.45, "onset_of_direct_absorption_at_10_per_μm_eV": 2.67, "direct_absorption_at_589_nm_per_μm": 2.1, "efficiency_of_an_ideal_solar_cell_0.5_μm_thick_by_direct_absorption_percent": 22.1}, "structure": {"cell": {"a": 3.921, "b": 14.362, "c": 9.064}, "sites": [["Ag", "4a", 0, 0, 0], ["Sb", "4c", 0, 0.3072, 0.25], ["S", "4c", 0, 0.9232, 0.25], ["Br", "8f", 0, 0.35, 0.5586]], "relaxed_in": "r²SCAN+rVV10", "starting_structure": "a calculated one, made by putting other elements into a structure from the Materials Project or the Crystallography Open Database and relaxing it with the learned potential PET-OMat"}, "ground_state": {"method": "r²SCAN+rVV10", "program": "dft", "energy_above_hull_meV_per_atom": 28, "magnetic_order": "none"}, "notes_on_the_results": {"notes": ["Every transition is moved up by 0.60 eV, which makes the least direct gap 1.13 eV, as in HSE06. That is also its band gap.", "The transition across r²SCAN+rVV10's least direct gap, at the zone-boundary point k = (0, 1, 0), is forbidden or nearly so: its Kane energy 2|p|²/m is under 0.01 eV. The first transition at that point whose mean Kane energy is 1 eV or more lies 1.77 eV higher.", "Direct absorption that is under 1 per μm, but can still matter in a thick piece, begins at the least direct gap of 1.13 eV.", "Some polarisation reaches 1 per μm at 1.38 eV, and at 2.09 eV all of them do, a spread of 0.71 eV. By axis, it is first reached at 2.09 eV along a, 1.57 eV along b and 1.38 eV along c.", "Up to 8 eV, the mean ε₂, smoothed by 0.1 eV, has a peak of 11 at 4.1 eV.", "Light of 589 nm lies above the direct gap, so the index there is the real part of a complex one, which we haven't tested and which can change fast with the wavelength. The mean index rises by 0.4249 from 656 to 486 nm, for an Abbe number of 4.9, which doesn't count, since the crystal absorbs at or near those wavelengths.", "Sunlight (AM1.5G) offers 43.3 mA/cm² above the band gap of 1.13 eV, of which a film 500 nm thick on a mirror, with no reflection at its front, absorbs 29.0. With only the radiative loss of a perfect absorber with that gap, a film's efficiency would be 22.1%. That is as uncertain as the absorption near the edge.", "The shift exceeds the gap that it corrects, so the strength of the absorption near the edge is uncertain. Local fields would lower the index and the absorption most for light polarised perpendicular to its layers. In our tests on four layered semiconductors, that index less the one within the layers was 0.2 to 0.6 too high, so a large birefringence may be half the real one, and a small one many times too small or of the wrong sign. If p, d or f levels of Sb form a band edge, spin–orbit coupling mixes them, which can brighten a weak or forbidden transition, though not one that parity forbids, and can shrink the spread between polarisations."]}, "run_times": {"this_property": ["HSE06 single point with band energies (10 atoms, 81 k-points, bands at 4 k-points): 37 s on 16 vCPUs (AMD EPYC).", "r²SCAN+rVV10 single point with independent-particle optics (10 atoms, 144 k-points, 101 bands, k·p interpolation between the k-points): 98 s on 4 vCPUs (Intel Xeon).", "r²SCAN+rVV10 single point with independent-particle optics (10 atoms, 144 k-points, 1 k-point for the optics, 16 empty bands): 43 s on 4 vCPUs (Intel Xeon).", "Together these used 19 vCPU-minutes."]}}